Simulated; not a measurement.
{"formula": "CaLaMnMoO6", "space_group": "Pc", "property": "phonon spectrum", "method": {"name": "harmonic phonons by finite displacements in r²SCAN+U", "program": "The DFT code for the forces and phonopy 4.13 for the interpolation, with our own scripts for the force constants and sums", "known_error": "In our tests of r²SCAN on magnetic insulators, mostly with a U, the highest optical frequency at Γ, without any longitudinal shift, was typically 1% from the measured one and at worst 35% (17 crystals), and the entropy, which lacks the spins' part, up to 22% too low (4)."}, "notes": ["The force constants are from frozen waves at 8 distinct wavevectors, on a superlattice that is at least 11 Å across.", "The LO–TO splitting is from Born charges and ε∞ found by perturbation theory with PBEsol+U, on the crystal as relaxed in PBEsol+U, with a U of 3.9 eV on Mn and 4.38 eV on Mo, so the longitudinal modes and the highest frequency are less sure than the rest.", "The optical frequencies at Γ are without the shift of the longitudinal modes.", "The sums over the modes are given whether or not the crystal survives to each temperature, and leave out anharmonicity, thermal expansion and the spins' part.", "An instability between the calculated wavevectors could be missed, as could a weak one to a uniform strain.", "The Debye temperature is that of a Debye spectrum with the same mean frequency, and can lie far from the usual one, which rests on the sound waves.", "The dispersion's lines are in the reciprocal axes of the conventional cell, and run from Γ up to the wave that doubles the primitive cell. A point with * is interpolated, which is least sure for the lowest branches, and can make a real mode imaginary. At ζ = 0 the longitudinal modes have their shift for that direction.", "Wavevectors q are in the reciprocal axes of the conventional cell.", "The remaining notes are on the crystal's structure and ground state.", "The gap in r²SCAN+U may be too narrow, but a U on Mo or W can also open a gap in a crystal that is really a metal.", "r²SCAN+U can choose the wrong magnetic order, or give one to a crystal that really has none."], "structure": {"cell": {"a": 5.546, "b": 5.689, "c": 9.665, "beta": 124.23}, "sites": [["Ca", "2a", 0, 0.1949, 0], ["La", "2a", 0.4699, 0.2994, 0.4898], ["Mn", "2a", 0.2326, 0.2482, 0.7446], ["Mo", "2a", 0.732, 0.2486, 0.244], ["O", "2a", 0.0725, 0.0547, 0.2931], ["O", "2a", 0.3871, 0.4419, 0.1941], ["O", "2a", 0.5003, 0.0273, 0.6963], ["O", "2a", 0.5922, 0.2834, 0.003], ["O", "2a", 0.8852, 0.2127, 0.4884], ["O", "2a", 0.9619, 0.4703, 0.7984]], "relaxed_in": "r²SCAN+U (U = 1.7 eV on Mn and 2.7 eV on Mo)", "starting_structure": "a calculated one from the Alexandria database"}, "values": {"has_imaginary_modes": false, "highest_frequency_cm-1": 714, "optical_frequencies_at_gamma_cm-1": [81, 92, 93, 119, 127, 136, 141, 144, 146, 156, 156, 161, 162, 169, 190, 193, 196, 201, 216, 219, 230, 231, 234, 240, 246, 251, 275, 279, 282, 293, 293, 301, 319, 324, 333, 344, 360, 360, 393, 397, 400, 410, 425, 428, 450, 509, 511, 517, 518, 525, 528, 532, 547, 564, 618, 699, 703], "highest_longitudinal_frequency_at_gamma_cm-1": 707, "frequencies_at_zone_boundary_cm-1": {"q = (1/2, 1/2, 1/2)": [61, 61, 79, 79, 92, 92, 119, 119, 129, 129, 142, 142, 147, 147, 164, 164, 178, 178, 196, 196, 201, 201, 215, 215, 231, 231, 246, 246, 260, 260, 286, 286, 317, 317, 327, 327, 336, 336, 372, 372, 382, 382, 392, 392, 434, 434, 461, 461, 513, 513, 520, 520, 526, 526, 581, 581, 629, 629, 697, 697], "q = (0, 0, 1/2)": [61, 61, 70, 70, 101, 101, 116, 116, 139, 139, 143, 143, 151, 151, 175, 175, 186, 186, 196, 196, 208, 208, 217, 217, 234, 234, 242, 242, 265, 265, 286, 286, 297, 297, 317, 317, 326, 326, 355, 355, 391, 391, 405, 405, 426, 426, 448, 448, 513, 513, 519, 519, 530, 530, 550, 550, 637, 637, 704, 704], "q = (1/2, 1/2, 0)": [63, 71, 81, 83, 90, 96, 116, 118, 125, 131, 140, 145, 151, 151, 164, 168, 176, 178, 182, 187, 208, 210, 215, 217, 229, 235, 245, 250, 254, 265, 293, 308, 312, 314, 319, 325, 338, 342, 363, 370, 381, 381, 390, 394, 426, 437, 456, 463, 488, 494, 526, 528, 543, 544, 572, 576, 630, 637, 700, 700], "q = (1/2, 0, 0)": [68, 68, 86, 86, 90, 91, 116, 118, 124, 129, 140, 147, 147, 162, 162, 172, 187, 192, 198, 199, 208, 211, 219, 220, 229, 244, 249, 252, 255, 256, 273, 284, 292, 301, 317, 318, 335, 342, 353, 365, 369, 380, 390, 404, 427, 442, 464, 468, 472, 478, 507, 510, 533, 558, 558, 559, 654, 672, 705, 707], "q = (0, 1/2, 0)": [70, 73, 80, 86, 92, 97, 112, 121, 127, 135, 137, 142, 150, 150, 172, 172, 183, 184, 192, 200, 211, 215, 220, 229, 240, 245, 249, 250, 258, 260, 278, 282, 295, 310, 317, 325, 331, 342, 369, 369, 378, 383, 392, 404, 424, 432, 444, 467, 495, 496, 517, 517, 523, 533, 553, 556, 658, 666, 704, 714], "q = (0, 1/2, 1/2)": [70, 70, 76, 76, 82, 82, 114, 114, 130, 130, 142, 142, 165, 165, 177, 177, 189, 189, 204, 204, 209, 209, 226, 226, 237, 237, 250, 250, 258, 258, 281, 281, 297, 297, 321, 321, 337, 337, 369, 369, 384, 384, 388, 388, 428, 428, 458, 458, 477, 477, 508, 508, 539, 539, 556, 556, 667, 667, 709, 709], "q = (1/2, 0, 1/2)": [75, 75, 83, 83, 88, 88, 121, 121, 129, 129, 140, 140, 153, 153, 172, 172, 181, 181, 195, 195, 207, 207, 221, 221, 230, 230, 238, 238, 262, 262, 292, 292, 301, 301, 316, 316, 342, 342, 360, 360, 372, 372, 395, 395, 432, 432, 460, 460, 490, 490, 523, 523, 538, 538, 555, 555, 658, 658, 704, 704]}, "dispersion_cm-1": {"(ζ, 0, 0)": {"ζ = 0": [0, 0, 0, 81, 92, 93, 125, 128, 135, 141, 144, 149, 156, 161, 161, 169, 170, 190, 193, 201, 216, 218, 229, 231, 234, 240, 246, 248, 258, 275, 279, 284, 293, 293, 301, 319, 324, 333, 344, 360, 391, 397, 400, 410, 425, 428, 450, 458, 510, 511, 518, 521, 525, 530, 532, 564, 618, 668, 699, 703], "ζ = 1/4*": [55, 56, 73, 87, 97, 102, 117, 117, 132, 134, 141, 149, 150, 155, 161, 175, 175, 181, 187, 197, 204, 223, 224, 228, 236, 242, 244, 250, 254, 276, 282, 287, 295, 296, 309, 319, 329, 336, 345, 360, 384, 386, 396, 397, 429, 439, 454, 470, 485, 498, 506, 524, 525, 543, 549, 558, 637, 671, 701, 706], "ζ = 1/2": [68, 68, 86, 86, 90, 91, 116, 118, 124, 129, 140, 147, 147, 162, 162, 172, 187, 192, 198, 199, 208, 211, 219, 220, 229, 244, 249, 252, 255, 256, 273, 284, 292, 301, 317, 318, 335, 342, 353, 365, 369, 380, 390, 404, 427, 442, 464, 468, 472, 478, 507, 510, 533, 558, 558, 559, 654, 672, 705, 707]}, "(0, ζ, 0)": {"ζ = 0": [0, 0, 0, 82, 92, 94, 119, 127, 136, 143, 145, 146, 156, 156, 162, 164, 176, 192, 196, 198, 210, 219, 220, 230, 231, 234, 245, 251, 265, 279, 279, 282, 293, 296, 307, 319, 333, 344, 359, 360, 375, 393, 399, 410, 422, 428, 429, 454, 509, 511, 517, 523, 528, 532, 547, 553, 618, 677, 703, 707], "ζ = 1/4*": [45, 52, 74, 80, 94, 98, 121, 124, 132, 135, 140, 146, 148, 153, 160, 171, 177, 180, 195, 206, 214, 217, 218, 229, 235, 238, 244, 249, 265, 271, 278, 287, 297, 307, 311, 318, 327, 340, 362, 368, 375, 389, 397, 411, 420, 428, 436, 463, 498, 506, 512, 515, 530, 538, 550, 556, 633, 674, 704, 711], "ζ = 1/2": [70, 73, 80, 86, 92, 97, 112, 121, 127, 135, 137, 142, 150, 150, 172, 172, 183, 184, 192, 200, 211, 215, 220, 229, 240, 245, 249, 250, 258, 260, 278, 282, 295, 310, 317, 325, 331, 342, 369, 369, 378, 383, 392, 404, 424, 432, 444, 467, 495, 496, 517, 517, 523, 533, 553, 556, 658, 666, 704, 714]}, "(0, 0, ζ)": {"ζ = 0": [0, 0, 0, 81, 92, 93, 127, 135, 136, 141, 145, 155, 156, 160, 161, 162, 169, 190, 193, 201, 201, 216, 230, 231, 234, 240, 246, 250, 252, 275, 279, 282, 293, 296, 301, 324, 332, 337, 348, 360, 393, 397, 400, 410, 418, 425, 437, 450, 510, 517, 518, 525, 528, 532, 543, 564, 618, 644, 699, 703], "ζ = 1/4*": [34, 38, 64, 75, 88, 99, 119, 126, 134, 142, 142, 150, 153, 162, 167, 174, 180, 184, 193, 199, 200, 211, 223, 230, 231, 241, 244, 248, 251, 276, 280, 285, 295, 297, 306, 324, 327, 333, 351, 359, 392, 393, 402, 406, 423, 426, 441, 450, 510, 518, 518, 521, 528, 532, 545, 559, 626, 643, 701, 704], "ζ = 1/2": [61, 61, 70, 70, 101, 101, 116, 116, 139, 139, 143, 143, 151, 151, 175, 175, 186, 186, 196, 196, 208, 208, 217, 217, 234, 234, 242, 242, 265, 265, 286, 286, 297, 297, 317, 317, 326, 326, 355, 355, 391, 391, 405, 405, 426, 426, 448, 448, 513, 513, 519, 519, 530, 530, 550, 550, 637, 637, 704, 704]}}, "density_of_states": {"bin_width_cm-1": 40, "percent_of_modes": [0, 5, 7, 11, 10, 10, 8, 8, 6, 8, 4, 4, 5, 6, 1, 1, 2, 3]}, "mean_frequency_cm-1": 308, "mean_frequency_by_element_cm-1": {"Ca": 195, "La": 126, "Mn": 201, "Mo": 251, "O": 384}, "debye_temperature_of_the_mean_frequency_K": 590, "widest_gap_cm-1": 37, "branch_groups": [{"branches": 56, "range_cm-1": [0, 581], "kinetic_energy_percent": {"O": 58, "Ca": 11, "La": 11, "Mn": 11, "Mo": 10}}, {"branches": 2, "range_cm-1": [618, 677], "kinetic_energy_percent": {"O": 89}}, {"branches": 2, "range_cm-1": [697, 714], "kinetic_energy_percent": {"O": 99}}], "zero_point_energy_meV_per_atom": 57.2, "vibrational_free_energy_meV_per_atom": {"50 K": 57, "100 K": 55, "200 K": 45, "298 K": 26, "600 K": -70, "1000 K": -253}, "vibrational_entropy_J_per_K_mol_atoms": {"50 K": 1.5, "100 K": 5.7, "200 K": 14.7, "298 K": 22.1, "600 K": 37.6, "1000 K": 49.9}, "isochoric_heat_capacity_J_per_K_mol_atoms": {"50 K": 3.4, "100 K": 9.2, "200 K": 16.8, "298 K": 20.3, "600 K": 23.6, "1000 K": 24.4}, "isochoric_specific_heat_at_298_K_J_per_g_K": 0.476, "mean_on_site_force_constant_N_per_m": {"Ca": 106, "La": 182, "Mn": 147, "Mo": 473, "O": 164}, "rms_displacement_along_one_axis_at_298_K_Å": {"Ca": 0.091, "La": 0.081, "Mn": 0.075, "Mo": 0.063, "O": 0.091}, "rms_displacement_along_one_axis_at_0_K_Å": {"Ca": 0.051, "La": 0.035, "Mn": 0.042, "Mo": 0.032, "O": 0.06}, "rms_displacement_by_axis_at_298_K_Å": {"Ca": {"a": 0.09, "b": 0.085, "c": 0.098}, "La": {"a": 0.084, "b": 0.08, "c": 0.082}, "Mn": {"a": 0.079, "b": 0.074, "c": 0.073}, "Mo": {"a": 0.063, "b": 0.062, "c": 0.065}, "O": {"a": 0.091, "b": 0.089, "c": 0.094}}}, "ground_state": {"method": "r²SCAN+U", "program": "dft", "energy_above_hull_meV_per_atom": 13, "magnetic_order": "antiferromagnetic"}, "notes_on_the_results": {"notes": ["The zone's boundary is listed only where a wave doubles the cell. The softest mode there has 65% of its kinetic energy on La, 13% on O and 13% on Mo. La moves furthest.", "The forces are those of its calculated antiferromagnetic order at 0 K."]}, "run_times": {"this_property": ["r²SCAN+U single point, 271 runs (spin-polarised): from 29 s (40 atoms, 48 k-points) to 7.8 min (80 atoms, 24 k-points) on 16 vCPUs, summing to 9.9 h.", "PBEsol+U single point, 2 runs (40 atoms, 16 k-points, spin-polarised): 59 to 87 s each on 4 vCPUs (Intel Xeon).", "PBEsol+U single point (40 atoms, 75 k-points, spin-polarised): 63 s on 16 vCPUs (Intel Xeon).", "PBEsol+U search for the lowest filling of the orbitals (40 atoms, 9 k-points, spin-polarised, light settings): 8.1 min on 4 vCPUs (Intel Xeon).", "PBEsol+U relaxation (40 atoms, 16 k-points, spin-polarised, 7 steps): 41 s on 16 vCPUs (Intel Xeon).", "PBEsol+U single point with band energies, 3 runs (40 atoms, 75 k-points, spin-polarised): from 50 s (bands at 29 k-points) to 2.8 min (bands at 69 k-points) on 16 vCPUs, summing to 5.0 min.", "PBEsol+U DFPT permittivity and Born charges with their ground state (40 atoms, 60 k-points, further k-points of its own for the field's response, spin-polarised): 13 min on 16 vCPUs (Intel Xeon).", "phonopy, phonon spectrum and thermal properties from given force constants (20 atoms): 5 s on 4 vCPUs (AMD EPYC).", "phonopy, phonon density of states from given force constants (20 atoms): 3 s on 4 vCPUs (AMD EPYC).", "phonopy, phonon dispersion from given force constants (20 atoms): 2 s on 4 vCPUs (AMD EPYC).", "Together these used 165 vCPU-hours."]}}